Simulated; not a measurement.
{"formula": "Ti3TaC4", "space_group": "Pm-3m", "property": "plasma frequency and Fermi velocity", "method": {"name": "r²SCAN", "program": "The DFT code and BoltzTraP2 26.3.1", "known_error": "In our tests on 28 metals, its plasma frequencies missed the measured ones by 13% in the median and were mostly too high, most of all in the magnets Fe and FeSn, at 1.7 and 2.6 times the measured."}, "notes": ["BoltzTraP2 interpolated the bands from 110 irreducible k-points. The sums over the Fermi surface are at 300 K, without spin–orbit coupling. The plasma frequency is Drude's, unscreened. All electrons are taken to have one mean free path λ, which isn't calculated. Correlations that make electrons heavier are left out."], "values": {"plasma_frequency_eV": 5.21, "rms_fermi_velocity_1e5_m_per_s": 7.15, "resistivity_times_mean_free_path_1e-16_ohm_m2": 13.2}, "structure": {"cell": {"a": 4.366}, "sites": [["Ti", "3c", 0, 0.5, 0.5], ["Ta", "1a", 0, 0, 0], ["C", "1b", 0.5, 0.5, 0.5], ["C", "3d", 0.5, 0, 0]], "relaxed_in": "r²SCAN", "starting_structure": "a calculated one, made by putting other elements into a structure from the Materials Project or the Crystallography Open Database and relaxing it with the learned potential PET-OMat"}, "ground_state": {"method": "r²SCAN", "program": "dft", "energy_above_hull_meV_per_atom": 0, "magnetic_order": "none"}, "run_times": {"this_property": ["r²SCAN single point with band energies, 3 runs (8 atoms, 9×9×9 k-mesh): from 7 s (bands at 44 k-points) to 15 s (bands at 320 k-points) on 4 vCPUs (Intel Xeon), summing to 29 s.", "BoltzTraP2, band interpolation and Boltzmann transport, 2 runs (8 atoms): 12 s (5 bands, 44 irreducible k-points) and 13 s (6 bands, 110 irreducible k-points) on 4 vCPUs (Intel Xeon).", "Together these used 3.6 vCPU-minutes."]}}